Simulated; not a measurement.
{"formula": "Ge3N4", "space_group": "Fd-3m", "property": "the elastic constants, and the bulk, shear and Young's moduli", "method": {"name": "small strains, starting from the crystal as relaxed in BEEF-vdW", "program": "VASP 6.6.1", "run_in": "BEEF-vdW", "as_run": ["VASP strained the relaxed crystal, in BEEF-vdW."], "in_general": "The cell is strained slightly along each independent direction, its atoms are relaxed, and the elastic constants are read from the stresses, in the ground state's own method and magnetic order. The moduli are Hill's means for a dense polycrystal at 0 K. They say how a perfect crystal gives at first, and nothing of when it yields or breaks. Our DFT code, VASP or ABINIT gives the forces and stresses, and our own scripts fit the constants to them. Outside our DFT code they also relax the atoms, and they correct VASP's stress for its cutoff."}, "notes": ["VASP strained the relaxed crystal, in BEEF-vdW."], "structure": {"origin_choice": 2, "cell": {"a": 8.326}, "sites": [["Ge", "8a", 0.125, 0.125, 0.125], ["Ge", "16d", 0.5, 0.5, 0.5], ["N", "32e", 0.2584, 0.2584, 0.2584]], "relaxed_in": "BEEF-vdW", "starting_structure": "a calculated one from the Materials Project"}, "values": {"bulk_modulus_in_GPa": 205, "shear_modulus_in_GPa": 157, "Young's_modulus_in_GPa": 376}, "notes_on_the_results": {"notes": ["Elastic constants in GPa (atoms relaxed under strains of about 1%): C₁₁ = 339, C₁₂ = 137, C₄₄ = 212.", "A polycrystal, by Hill's mean: bulk modulus 205 GPa, shear modulus 157 GPa, Young's modulus 376 GPa, Poisson's ratio 0.19."]}, "run_times": {"this_calculation": ["The learned potential PET-OMat, finite-difference Hessian to precondition DFT's relaxation, 2 runs (14 atoms): 9 to 10 s each on 4 vCPUs (AMD EPYC).", "VASP, BEEF-vdW relaxation in a fixed cell for the elastic constants, 2 runs (14 atoms, 5×5×5 k-mesh, 3 steps): 3.2 to 3.3 min each on 16 vCPUs (AMD EPYC).", "Together these used 1.8 vCPU-hours."]}}